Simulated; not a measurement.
{"formula": "Mg4FeRh5", "space_group": "P4/mmm", "property": "optical response and colour of a metal", "method": {"name": "r²SCAN", "program": "dft", "known_error": "In our tests on 21 metals, its reflectance near 633 nm missed the measured one by 4 percentage points in the median, but by 19 to 28 in copper, TiN and AuAl₂, and in an earlier test by 38 in VN."}, "notes": ["The spectrum is that of independent particles, without local fields or spin–orbit coupling. The free electrons' damping isn't calculated, but taken as 0.1 eV. The transitions between bands are smeared by 0.1 eV, and their lifetimes, which would smooth peaks and dips, are left out.", "A reflectance is a flat surface's at normal incidence, and the colour is that of its mirror reflection in daylight. They and ε are means over polarisations. The film is free-standing and has that mean ε, and the sunlight is AM1.5G. The sphere is far smaller than the wavelength, and a value for a range is a mean over photon energy.", "These are the figures of the magnetic order that is given, and can change much with that order. The plasma energy and colour can be far off if the moments are false.", "The lowest plasmon is taken as the first energy at which ε₁ rises through zero with an ε₂ under 2, or under 5 if that zero is sharp. The strongest peak of energy loss can lie far higher. Over 8 eV ε₁ often grazes zero, so the plasmon can be many eV wide, and another zero could have counted. Its energy hasn't been tested against measurement.", "The remaining notes are on the crystal's structure and ground state.", "r²SCAN puts the magnetic metals Cr, Fe and Co too low in energy beside many of their compounds, so one that has been made can seem unstable, most of all where that element is among its competing phases.", "r²SCAN can give a metal moments that are too large, or that the real one lacks, and can choose the wrong order."], "values": {"unscreened_plasma_energy_of_free_electrons_eV": 5.75, "least_unscreened_plasma_energy_over_polarisations_eV": 4.07, "polarisation_of_plasmon_and_onset": "across c", "lowest_plasmon_eV": 15.36, "interband_onset_eV": null, "reflectance_percent": {"450 nm": 55, "550 nm": 54, "633 nm": 56, "650 nm": 57}, "permittivity_at_633_nm": {"ε1": -4.1, "ε2": 16}, "interband_ε2": {"0.5 eV": 55, "0.75 eV": 43, "1 eV": 24, "1.25 eV": 17, "1.5 eV": 18, "2 eV": 16, "3 eV": 12, "5 eV": 5.5}, "plasmonic_quality_−ε1/ε2_at_633_nm": 0.25, "colour_CIELAB": {"L*": 79, "a*": 1, "b*": 0, "C*": 1}, "sunlight_absorbed_by_an_opaque_piece_percent": 36, "daylight_through_a_10_nm_film_percent": 27, "width_of_hyperbolic_range_eV": 0.0, "absorption_of_a_small_sphere_in_water_um2_per_um3": {"400 to 700 nm": 18, "700 to 1350 nm": 6.1}, "mean_interband_ε2_from_800_to_2500_nm": 29}, "structure": {"cell": {"a": 3.065, "c": 15.384}, "sites": [["Mg", "2g", 0, 0, 0.1975], ["Mg", "2g", 0, 0, 0.3987], ["Fe", "1a", 0, 0, 0], ["Rh", "1d", 0.5, 0.5, 0.5], ["Rh", "2h", 0.5, 0.5, 0.0921], ["Rh", "2h", 0.5, 0.5, 0.2972]], "relaxed_in": "r²SCAN", "starting_structure": "a calculated one from the Alexandria database"}, "ground_state": {"method": "r²SCAN", "program": "dft", "energy_above_hull_meV_per_atom": 3, "magnetic_order": "ferromagnetic"}, "notes_on_the_results": {"notes": ["The free electrons' plasma energy is 5.75 eV (6.4 across c and 4.1 along c). The plasmon is given for light polarised across c, where the crystal conducts best. That polarisation's ε₁ first rises through zero at 7.50 eV, but with an ε₂ of 2.2 that is too damped to count as a plasmon. With such a loss a zero counts only if its width is under a fifth of its energy, and this one's width is 2.95 eV. The lowest zero that is sharp, or has little loss, is the plasmon at 15.36 eV.", "For light polarised across c, the ε₂ of the transitions between bands is already over 1 at 0.3 eV, the lowest energy that is looked at, so no onset is given. A clear window, in which it stays under 1 just above the plasmon, is looked for only where the plasmon lies under 5 eV.", "At 633 nm, depending on the polarisation, it reflects 55% across c and 58% along c, a contrast of 3 points.", "The absorption of a small sphere of it in water has no strong, clear peak between 0.5 and 5 eV, but rises to 80 μm² per μm³ by 5 eV. The sphere's plasmon needs ε₁ near −3.5 and a small ε₂.", "From 7.33 eV to 7.49 eV, ε₁ is negative for one polarisation and positive for another. But to count as hyperbolic it has to be larger in size than ε₂ in both, and no such range is 0.05 eV wide. Within that stretch it comes nearest at 7.41 eV, where ε is −0.13 + 2.3i across c and 0.12 + 2.1i along c."]}, "run_times": {"this_property": ["r²SCAN single point with independent-particle optics (10 atoms, 1,024 k-points, 150 bands, k·p interpolation between the k-points, spin-polarised): 1.8 min on 16 vCPUs (AMD EPYC)."]}}